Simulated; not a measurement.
{"formula": "KTl2CrCl6", "space_group": "P2_1/c", "property": "relaxed structure and formation energy", "method": {"name": "r²SCAN+U+rVV10 (U = 1 eV on Cr)", "program": "our DFT code", "known_error": "On oxides and halides with a U in our tests, it missed measured formation enthalpies by 0.03 eV per atom and volumes by 2% on average. Its competing phases and elements may have used any of our builds. Put on one zero, their energies agreed within 0.13 meV per atom in nine of ten, but about one magnetic run in fifty ended in another state."}, "notes": ["A learned potential took the relaxation's first steps, and DFT finished it. No distortion of lower symmetry was looked for, except any that an order of spins or orbitals brings, so the crystal may be unstable against one.", "The values with spin–orbit coupling rest on a further run, with no atom moved and the spins started along c. All the others leave it out. In our tests on six compounds, our DFT code and VASP differed by 0.01 eV per atom on average in the coupling's effect on the formation energy.", "The hull is built from a list of measured and predicted phases of these elements, in the same method. Most of those were relaxed by a learned potential and then loosely by DFT, which in a few left the potential's cell as it was.", "The energies of the metals with a U, and of O₂, F₂ and Cl₂, each have a shift that is fitted to measured formation enthalpies.", "A label such as Cl1 counts that element's sites, in the structure's order.", "The formation energy is relative to bcc K, hcp Tl, Cr's fitted energy and Cl₂'s fitted energy.", "Our list of phases has no other structure of this formula, so none was compared.", "In our tests on five chlorides and bromides, the gap in r²SCAN with a U was up to 1.5 eV too narrow.", "r²SCAN+U+rVV10 can choose the wrong magnetic order, or give one to a crystal that really has none."], "caution": "Some of these results are doubtful; see the notes after them.", "structure": {"cell": {"a": 6.846, "b": 7.754, "c": 12.205, "beta": 122.21}, "sites": [["K", "2a", 0, 0, 0], ["Tl", "4e", 0.2151, 0.0758, 0.7486], ["Cr", "2d", 0.5, 0, 0.5], ["Cl", "4e", 0.1776, 0.1565, 0.4685], ["Cl", "4e", 0.2933, 0.738, 0.4511], ["Cl", "4e", 0.37, 0.0329, 0.2792]], "relaxed_in": "r²SCAN+U+rVV10 (U = 1 eV on Cr)", "before_relaxation": {"source": "a calculated one from the Alexandria database", "space_group": "P2_1/c", "cell": {"a": 7.169, "b": 7.815, "c": 12.636, "beta": 123.72}, "sites": [["K", "2a", 0, 0, 0], ["Tl", "4e", 0.2206, 0.0662, 0.7438], ["Cr", "2d", 0.5, 0, 0.5], ["Cl", "4e", 0.1924, 0.164, 0.4653], ["Cl", "4e", 0.281, 0.7461, 0.4427], ["Cl", "4e", 0.378, 0.0399, 0.2847]]}}, "values": {"formation_energy_eV_per_atom": -1.492, "energy_above_hull_meV_per_atom": 23, "band_gap_eV": 2.38, "gap_is_direct": false, "least_direct_gap_eV": 2.47, "density_g_per_cm3": 4.32, "volume_Å3_per_atom": 27.41, "magnetic_order": "ferromagnetic", "kind_of_order_is_decided_in_this_method": false, "net_moment_μB_per_formula_unit": 3.0, "formation_energy_with_spin_orbit_eV_per_atom": -1.455, "band_gap_with_spin_orbit_eV": 2.37, "dimensions_of_bonding": 3, "is_polar": false, "nearest_neighbours_Å": {"Cr–Cl": 2.36, "K–Cl": 2.98, "Tl–Cl": 3.15}, "neighbours": {"K": "6 Cl (2 at 2.98, 2 at 3.01 and 2 at 3.04 Å) [KCl₆ octahedron, angles 81 to 99°]", "Tl": "8 Cl at 3.15 to 3.63 Å [1 more Cl at 3.93 Å]", "Cr": "6 Cl at 2.36 Å [CrCl₆ octahedron]", "Cl1": "1 Cr at 2.36 Å, 1 K at 3.04 Å and 3 Tl (1 at 3.15, 1 at 3.35 and 1 at 3.51 Å)", "Cl2": "1 Cr at 2.36 Å, 1 K at 3.01 Å and 3 Tl (1 at 3.30, 1 at 3.33 and 1 at 3.63 Å)", "Cl3": "1 Cr at 2.36 Å, 1 K at 2.98 Å and 2 Tl at 3.15 and 3.17 Å"}, "lowest_mixture_of_other_formulas": [{"formula": "Tl3Cr2Cl9", "space_group": "P6_3/mmc", "share_of_atoms": 0.467, "formation_energy_eV_per_atom": -1.353, "structure_is_from": "Alexandria"}, {"formula": "K3CrCl6", "space_group": "P2_1/c", "share_of_atoms": 0.333, "formation_energy_eV_per_atom": -1.957, "structure_is_by_analogy": true}, {"formula": "TlCl", "space_group": "Pm-3m", "share_of_atoms": 0.2, "formation_energy_eV_per_atom": -1.158, "structure_is_from": "the Materials Project"}], "energy_above_that_mixture_meV_per_atom": 23}, "notes_on_the_results": {"notes": ["The lowest orders that were compared lie within 1 meV per magnetic atom of each other, so in this method the crystal would order only below about 10 K, if at all, unless other pairs of spins couple more strongly.", "Through its 8 Cl, Tl shares a face with 1 Cr, edges with 4 Tl and 2 Cr, and corners with 6 Tl and 1 Cr. Through its 6 Cl, Cr shares faces with 2 Tl, edges with 4 Tl, and corners with 2 Tl. That count leaves out K.", "The magnetic order is undecided, since the lowest states are too close to rank with confidence.", "The gap depends on the order: in r²SCAN+U+rVV10 and on the same k-points, another state, with opposed spins and no net moment, has a gap that is 0.11 eV wider.", "Occupations of the d shells' natural orbitals, out of 1 for each spin, with U = 1 eV on Cr: Cr, majority 0.99 × 2, 0.98, 0.37, 0.36 and minority 0.25 × 2, 0.08 × 3.", "The band gap is indirect, from the zone-boundary point k = (0.5, 0, 0) to Γ. Both edges of the gap belong to the majority spin. The least direct gap within one spin lies at Γ. Here k is in the reciprocal axes of the conventional cell."]}, "run_times": {"relaxation_and_ground_state": ["The learned potential PET-OMat, first guess at the structure, which DFT may not use (20 atoms): 8 s on 4 vCPUs (Intel Xeon).", "Our DFT code, r²SCAN+U+rVV10 single point, 10 runs (spin-polarised): from 9 s (20 atoms, 24 k-points, light settings) to 41 s (40 atoms, 12 k-points, light settings) on 16 vCPUs, summing to 2.9 min.", "Our DFT code, r²SCAN+U+rVV10 single point (20 atoms, 24 k-points, light settings): 56 s on 4 vCPUs (Intel Xeon).", "Our DFT code, r²SCAN+U+rVV10 relaxation, 3 runs (20 atoms, spin-polarised): from 20 s (72 k-points, 2 steps) to 44 s (24 k-points, 6 steps) on 16 vCPUs, summing to 96 s.", "Our DFT code, r²SCAN+U+rVV10 single point with band energies, 3 runs (20 atoms, spin-polarised): from 20 s (12 k-points, bands at 16 k-points) to 55 s (72 k-points, bands at 54 k-points) on 16 vCPUs (Intel Xeon), summing to 1.8 min.", "Our DFT code, r²SCAN+U+rVV10+SOC single point with band energies (20 atoms, 12 k-points, bands at 16 k-points): 44 s on 16 vCPUs (Intel Xeon).", "Together these used 1.9 vCPU-hours."]}}